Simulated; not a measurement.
{"film": "amorphous In–Sn oxide (In:Sn = 9:1)", "defect": "one added H", "series": "Added H atoms in amorphous In–Sn oxide (In:Sn = 9:1), from site to site", "method": "Plane-wave PAW DFT in our DFT code, at the one k-point (¼, ¼, ¼) and at the film's own fixed lattice. r²SCAN found the structures, with the middle of a smooth cutoff at 330 eV in the searches and then at 540 eV. HSE06, DD-PBE0 and HISS are single points at those structures, at 510 eV. DD-PBE0 has 1/ε∞ = 0.242 of exact exchange, by the film's calculated ε∞, and HISS is a double range-separated hybrid. An even number of electrons was relaxed without spin, and then tested for a lower magnetic state in r²SCAN, but in the hybrids only at saddles with a narrow gap. \"HSE06, relaxed\" is no single point, but has each structure converged again in HSE06. At each charge DFT relaxed starting structures about the site, and for a full shell that stayed there a learned potential proposed more. The lowest form at the site was taken, which needn't be the lowest in the cell. Where hops were searched, it then settled, step by step, into any lower minimum that it reaches with its electrons kept, either over less than 0.2 eV or, if that minimum is no hop away, by a way no higher than its lowest hop. Values are for the settled form unless they say otherwise. H was searched throughout one sphere, of radius 3.5 Å about an O, so its forms lie at different places. At +1 it's a hydroxyl. At −1 it was searched as H⁻ on metal, and separately as a hydroxyl beside two electrons that metals trap within 4.2 Å of the H, and a level takes the lower of those in each method unless it says otherwise. That second search mostly began by drawing two metals together as the O between them made way, or by making room for a lone pair on any Sn, Sb or Ge. It had no learned potential, hops or settling, so how fast its form arises is unknown, and charge 0 wasn't started from it. A hop moves an O or H by over 1.5 Å to another site, or changes what an H is bonded to. It keeps any trapped electrons at every minimum and saddle on its way, and in r²SCAN has a barrier back of at least 0.15 eV. Its barrier is r²SCAN's highest saddle over the start, with no zero-point energy or correction for images. Where it has several, those within 0.1 eV of that one were tested too, and some lower ones, as where its prefactor is large. Its rate adds the waiting time over any of them that lengthens the wait by a quarter or more in some method. An untested one may still be the slowest. A rate is along that one way, and counts no time in any minimum but the start. A hop's end may fall further. A single hop may be undone, so these aren't the activation energies of diffusion. Climbing-image nudged elastic bands (NEBs) ran towards the likeliest neighbouring minima. A saddle was sought at each hump, and any that converged was relaxed down both sides, until saddles, or NEBs with no hump, joined the two ends, or a few rounds had run. The lowest hops found are given, with each sort of end in turn. Rates are from harmonic transition-state theory with quantum modes and no thermal expansion, times Skodje and Truhlar's tunnelling factor for a parabolic barrier. A prefactor is one saddle's rate divided by exp(−barrier/kT), so it includes the zero-point energy, which the barrier leaves out. Every method's rate has r²SCAN's prefactor, in which any other mode within 15 cm⁻¹ of zero counts as 15. The modes are the whole cell's, at the lower cutoff. Structures and charges are r²SCAN's. A metal counts as bonded to O and to H within 2.65 and 2.45 Å for In and 2.6 and 2.35 Å for Sn. A bond to O is broken or made if it passes that by 0.15 Å on both sides. Coordinates are in Å from the O, the vacant site, the H or the middle of two H.", "film's_making": "The film is modelled by 6 cubic and periodic cells of 153 atoms, with no surface and no hydrogen of their own. They're fully oxidised (In at +3, Sn at +4), so no cation dopes them, and they have no carriers. A learned potential cooled each from a melt, at 30 K/ps from 1,900 to 700 K, at no pressure. Its cations began mixed at random, and cells so small can't show whether they would separate. 6 more of this film's cells were dropped for beginning to crystallise. r²SCAN relaxed the cells to zero pressure, though a cube keeps a shear stress, mostly of 1 to 2 GPa, and aged them: it put a vacancy (neutral, and +2) or a proton at each O, or a hydride beside each metal atom, relaxed, undid that and relaxed again, and kept forms that were over 0.04 eV lower with no O–O or metal–metal bond. A wider search can still find lower ones. A sputtered or ALD film isn't made so, and its structure may differ.", "known_errors": "A random sample of defects was repeated, across some tens of amorphous oxides of In or Sn with various other cations. At the same structures, 55 r²SCAN barriers differed in VASP by 0.04 eV (root mean square; 5% of their mean). Against the RPA at the same structures, 227 barriers differed by 14% of their mean in r²SCAN, 8% in HSE06, 7% in DD-PBE0 and 18% in HISS (root mean squares). On average r²SCAN's were 7% lower, and HISS's 7% higher. The following tests are of the same methods in amorphous In–Ga–Zn oxides, and not in this film. At 34 sites r²SCAN's search was repeated with twice the effort and another seed. Of their 50 lowest barriers, 37 stayed within 0.05 eV. The rest moved by a median of 24%, and three several-fold, mostly as the defect began in another form. At the full cutoff and with opposite finite differences, 12 hops' r²SCAN prefactors moved by 0.08 of a decade (root mean square; 20%), but the harmonic approximation itself wasn't tested. Converged again in cells eight times as large, in r²SCAN at the lower cutoff, 61 barriers moved by 0.10 eV (root mean square; 12% of their mean), and most where the defect rearranges the film widely. Nine more had saddles whose filled level lay over r²SCAN's conduction edge or within 0.3 eV of it, and at least four of those ionised. Even with their electrons kept at the defect, the nine fell by 25% on average (17% in HSE06 at those structures), and two by over 75%. ", "lab_check": "Nothing that this method gives for defects in this film has been checked against measurements. Against six measured amorphous oxides with Sn or Mg, HSE06's gaps were on average 31% too narrow, and HISS's and DD-PBE0's 12 and 15% off (root mean squares). What follows is of the same method in oxides of In, Ga and Zn alone. We found no measurement of single hops in a film, or of H⁻'s, so only H⁺'s long-range diffusion was tested. For H⁺ in crystalline In₂O₃, HSE06's diffusivity at 450 °C was 6 times the measured one, within our bar of 30 times, but its activation energy was 44% (0.21 eV) too high, which misses our bar of 25%. In amorphous InGaZnO₄, HSE06's diffusivity (a geometric mean of eight cells) was off from four measured ones by a factor of 12 (from the logarithms' root mean square), within the bar of 30, being about 12 times too low at 100 °C and 19 times too high at 400. Its activation energy was 54% (0.44 eV) over the slope through those four, which misses the bar of 25%, and the other methods' were 46 to 68% over. The search was widened after the first comparison, in which HSE06 had a factor of 14 and 61%. The four are from one study, by way of a later paper's figure, of films rich in H whose ratio we took to be 1:1:1, and don't lie on one line: deuterium's slope up to 200 °C is 0.89 eV, and H's from 300 °C is 1.29. In crystalline ZnO, where we set no bar as measured slopes disagree, HSE06's diffusivity at 300 °C was about 85 times two measured ones, which traps may lower. Models of films' anneals and transistors' drift that were built on like calculations have missed their tests against measurements.", "cell": {"atoms": "In54 Sn6 O93", "side_Å": 12.66, "film's_density_g/cm³": 6.94}, "site": "cell 3, site 117, an O that was chosen at random, apart from its cell's others", "charges": [{"charge": "+1", "start": {"hydrogen_is": "a hydroxyl", "hydrogen": [{"nearest_O_Å": 0.984, "next_O_Å": 1.93, "between_those_O_Å": 2.88, "nearest_O's_metals": "In at 2.24 Å (6 O), In at 2.25 Å (6 O), In at 2.51 Å (6 O)", "Bader_charge_e": 0.6}]}, "search": "15 relaxations at neighbouring places, 27 NEBs and 28 saddles", "hops": [{"hop": "the proton moves to another O", "saddles_on_the_way": 1, "H_moves_Å": [2.87], "film's_change": {"furthest_move": "O by 0.99 Å", "move_over_0.5_Å": "3 O and 1 In", "bonds_broken": "2 In–O", "bonds_made": "5 In–O"}, "saddle": {"its_unstable_mode_moves_most": "H", "hydrogen": [{"nearest_O_Å": 1.219, "next_O_Å": 1.27, "between_those_O_Å": 2.49, "nearest_O's_metals": "In at 2.15 Å (5 O), In at 2.24 Å (6 O), In at 2.27 Å (5 O)", "Bader_charge_e": 0.6}], "atoms_within_3.5_Å_of_the_moving_H_xyz": "H 0.00 0.00 0.00; O -0.57 0.08 1.08; O 0.56 0.03 -1.14; In -0.18 2.19 -1.22; In 1.07 0.93 2.18; In -1.09 -1.01 -2.16; O -1.13 -2.32 -0.48; In -0.49 -2.09 1.65; O -1.89 0.96 -1.83; O 1.47 -1.26 2.07; O -0.75 2.77 0.77; In 2.69 0.54 -1.52; In -2.18 1.58 1.64; O 1.90 2.38 -0.84", "imaginary_wavenumber_cm⁻¹": 1066}, "end": {"hydrogen_is": "a hydroxyl", "hydrogen": [{"nearest_O_Å": 0.964, "next_O_Å": 2.14, "between_those_O_Å": 2.74, "nearest_O's_metals": "In at 2.11 Å (5 O), In at 2.14 Å (6 O)", "Bader_charge_e": 0.55}]}, "end_over_the_start_eV": {"r²SCAN": -0.02, "HSE06": 0.0, "DD-PBE0": 0.0, "HISS": -0.04, "HSE06, relaxed": 0.01}, "barrier_eV": {"r²SCAN": 0.33, "HSE06": 0.4, "DD-PBE0": 0.4, "HISS": 0.52, "HSE06, relaxed": 0.41}, "barrier's_range_across_methods": {"eV": 0.19, "percent_of_their_mean": 45}, "zero-point_change_eV": -0.14, "rates": {"100 °C": {"prefactor_THz": 250.0, "log10_of_the_rate_per_second": {"r²SCAN": 9.9, "HSE06": 8.9, "DD-PBE0": 8.9, "HISS": 7.4, "HSE06, relaxed": 8.9}, "range_in_decades": 2.5, "H's_rate_over_D's": 5.3}, "250 °C": {"prefactor_THz": 57.0, "log10_of_the_rate_per_second": {"r²SCAN": 10.6, "HSE06": 9.9, "DD-PBE0": 9.9, "HISS": 8.8, "HSE06, relaxed": 9.8}, "range_in_decades": 1.8, "H's_rate_over_D's": 3.2}, "400 °C": {"prefactor_THz": 28.0, "log10_of_the_rate_per_second": {"r²SCAN": 11.0, "HSE06": 10.4, "DD-PBE0": 10.4, "HISS": 9.6, "HSE06, relaxed": 10.4}, "range_in_decades": 1.4, "H's_rate_over_D's": 2.5}}}, {"hop": "the proton moves to another O", "saddles_on_the_way": 2, "at_the_highest": "H turns on its O", "H_moves_Å": [3.49], "film's_change": {"furthest_move": "O by 1.04 Å", "move_over_0.5_Å": "2 O", "bonds_broken": "1 In–O", "bonds_made": "2 In–O"}, "saddle": {"its_unstable_mode_moves_most": "H", "hydrogen": [{"nearest_O_Å": 0.96, "next_O_Å": 2.04, "between_those_O_Å": 2.81, "nearest_O's_metals": "In at 2.16 Å (5 O), In at 2.29 Å (6 O), In at 2.56 Å (6 O)", "Bader_charge_e": 0.52}], "atoms_within_3.5_Å_of_the_moving_H_xyz": "H 0.00 0.00 0.00; O 0.58 -0.65 -0.41; O -2.00 0.40 0.00; In -0.64 1.96 0.64; In -1.49 -1.62 -0.54; O 1.43 1.79 1.01; In 2.50 0.13 0.24; O -0.46 2.16 -1.57; O -1.48 -0.73 -2.65; In 0.66 -1.22 -2.90; O -1.01 -0.32 3.07; O -1.43 -2.74 1.23; In -2.20 1.20 -2.22; O -0.19 -2.96 -1.60", "imaginary_wavenumber_cm⁻¹": 478}, "end": {"hydrogen_is": "a hydroxyl", "hydrogen": [{"nearest_O_Å": 1.008, "next_O_Å": 1.61, "between_those_O_Å": 2.58, "nearest_O's_metals": "In at 2.18 Å (6 O), In at 2.19 Å (6 O), In at 2.53 Å (6 O)", "Bader_charge_e": 0.6}]}, "end_over_the_start_eV": {"r²SCAN": 0.35, "HSE06": 0.29, "DD-PBE0": 0.29, "HISS": 0.26, "HSE06, relaxed": 0.29}, "barrier_eV": {"r²SCAN": 0.94, "HSE06": 0.89, "DD-PBE0": 0.9, "HISS": 0.85, "HSE06, relaxed": 0.9}, "barrier's_range_across_methods": {"eV": 0.09, "percent_of_their_mean": 10}, "zero-point_change_eV": -0.01, "rates": {"100 °C": {"prefactor_THz": 3.5, "log10_of_the_rate_per_second": {"r²SCAN": -0.2, "HSE06": 0.5, "DD-PBE0": 0.4, "HISS": 1.1, "HSE06, relaxed": 0.4}, "range_in_decades": 1.3, "H's_rate_over_D's": 1.5}, "250 °C": {"prefactor_THz": 3.6, "log10_of_the_rate_per_second": {"r²SCAN": 3.5, "HSE06": 4.0, "DD-PBE0": 3.9, "HISS": 4.4, "HSE06, relaxed": 3.9}, "range_in_decades": 0.9, "H's_rate_over_D's": 1.4}, "400 °C": {"prefactor_THz": 3.7, "log10_of_the_rate_per_second": {"r²SCAN": 5.5, "HSE06": 5.9, "DD-PBE0": 5.8, "HISS": 6.2, "HSE06, relaxed": 5.8}, "range_in_decades": 0.7, "H's_rate_over_D's": 1.3}}}, {"hop": "the proton moves to another O", "saddles_on_the_way": 1, "H_moves_Å": [2.13], "film's_change": {"furthest_move": "O by 0.74 Å", "move_over_0.5_Å": "2 O", "bonds_made": "1 In–O"}, "saddle": {"its_unstable_mode_moves_most": "H", "hydrogen": [{"nearest_O_Å": 1.221, "next_O_Å": 1.27, "between_those_O_Å": 2.43, "nearest_O's_metals": "In at 2.23 Å (5 O), In at 2.26 Å (6 O), In at 2.30 Å (6 O)", "Bader_charge_e": 0.58}], "atoms_within_3.5_Å_of_the_moving_H_xyz": "H 0.00 0.00 0.00; O -0.94 -0.76 0.17; O 0.70 0.84 -0.64; In -1.20 0.49 -1.69; In 1.88 -0.95 -1.38; In -0.57 -0.49 2.43; O -0.82 1.63 2.15; O 0.06 -0.92 -2.73; O 1.10 -2.68 -0.44; O 1.42 0.29 2.67; In -1.00 -2.84 -0.63; O -1.83 2.44 -1.13; O 3.27 0.09 -0.08; In 2.66 2.02 -0.82", "imaginary_wavenumber_cm⁻¹": 1213}, "end": {"hydrogen_is": "a hydroxyl", "hydrogen": [{"nearest_O_Å": 0.972, "next_O_Å": 2.03, "between_those_O_Å": 2.76, "nearest_O's_metals": "In at 2.24 Å (6 O), In at 2.30 Å (5 O), In at 2.54 Å (6 O)", "Bader_charge_e": 0.55}]}, "end_over_the_start_eV": {"r²SCAN": 0.57, "HSE06": 0.54, "DD-PBE0": 0.55, "HISS": 0.52, "HSE06, relaxed": 0.53}, "barrier_eV": {"r²SCAN": 1.03, "HSE06": 1.07, "DD-PBE0": 1.08, "HISS": 1.19, "HSE06, relaxed": 1.07}, "barrier's_range_across_methods": {"eV": 0.16, "percent_of_their_mean": 14}, "zero-point_change_eV": -0.12, "rates": {"100 °C": {"prefactor_THz": 640.0, "log10_of_the_rate_per_second": {"r²SCAN": 0.8, "HSE06": 0.3, "DD-PBE0": 0.3, "HISS": -1.2, "HSE06, relaxed": 0.3}, "range_in_decades": 2.1, "H's_rate_over_D's": 6.6}, "250 °C": {"prefactor_THz": 130.0, "log10_of_the_rate_per_second": {"r²SCAN": 4.2, "HSE06": 3.8, "DD-PBE0": 3.7, "HISS": 2.7, "HSE06, relaxed": 3.8}, "range_in_decades": 1.5, "H's_rate_over_D's": 3.4}, "400 °C": {"prefactor_THz": 64.0, "log10_of_the_rate_per_second": {"r²SCAN": 6.1, "HSE06": 5.8, "DD-PBE0": 5.7, "HISS": 4.9, "HSE06, relaxed": 5.8}, "range_in_decades": 1.2, "H's_rate_over_D's": 2.6}}}]}, {"charge": "−1", "start": {"hydrogen_is": "H on metal", "hydrogen": [{"nearest_O_Å": 2.525, "its_metals": "In at 1.90 Å (5 O), In at 1.97 Å (5 O)", "Bader_charge_e": -0.47}]}, "search": "22 relaxations at neighbouring places, 10 NEBs and 16 saddles", "ionising": "It can give electrons to the conduction band, as it becomes a hydroxyl. In r²SCAN the lowest such way found has its top 0.63 eV over the start. That is only an upper bound, and has no rate, since the band lies well over its true edge at this k-point. That way is lower than any hop that was found at this charge, so in r²SCAN it would probably ionise first.", "hops": [{"hop": "H moves among the metals", "saddles_on_the_way": 1, "H_moves_Å": [2.87], "film's_change": {"furthest_move": "O by 0.33 Å"}, "saddle": {"its_unstable_mode_moves_most": "H", "hydrogen": [{"nearest_O_Å": 2.286, "its_metals": "In at 2.01 Å (5 O)", "Bader_charge_e": -0.45}], "atoms_within_3.5_Å_of_the_moving_H_xyz": "H 0.00 0.00 0.00; In 1.57 -0.75 1.01; O 1.93 -0.40 -1.16; O 0.00 -0.23 2.32; In 1.26 1.62 -1.63; In -1.93 -0.91 1.54; O -2.12 1.18 1.24; O -0.69 1.24 -2.36; In 0.59 -1.57 -2.35; In -0.42 2.02 2.12; O -2.66 -1.18 -0.57; In -2.50 0.09 -2.24; O 1.63 -2.85 1.02", "imaginary_wavenumber_cm⁻¹": 505}, "end": {"hydrogen_is": "H on metal", "hydrogen": [{"nearest_O_Å": 2.459, "its_metals": "In at 1.80 Å (5 O)", "Bader_charge_e": -0.41}]}, "end_over_the_start_eV": {"r²SCAN": 0.25, "HSE06": 0.34, "DD-PBE0": 0.33, "HISS": 0.46, "HSE06, relaxed": 0.32}, "barrier_eV": {"r²SCAN": 1.01, "HSE06": 1.12, "DD-PBE0": 1.11, "HISS": 1.32, "HSE06, relaxed": 1.12}, "barrier's_range_across_methods": {"eV": 0.31, "percent_of_their_mean": 27}, "zero-point_change_eV": -0.09, "rates": {"100 °C": {"prefactor_THz": 130.0, "log10_of_the_rate_per_second": {"HSE06": -1.0, "DD-PBE0": -0.9, "HISS": -3.7, "HSE06, relaxed": -1.0}, "range_in_decades": 2.8, "H's_rate_over_D's": 2.0}, "250 °C": {"prefactor_THz": 77.0, "log10_of_the_rate_per_second": {"HSE06": 3.1, "DD-PBE0": 3.2, "HISS": 1.2, "HSE06, relaxed": 3.1}, "range_in_decades": 2.0, "H's_rate_over_D's": 1.7}, "400 °C": {"prefactor_THz": 62.0, "log10_of_the_rate_per_second": {"HSE06": 5.4, "DD-PBE0": 5.5, "HISS": 3.9, "HSE06, relaxed": 5.4}, "range_in_decades": 1.5, "H's_rate_over_D's": 1.6}}, "notes": ["At the saddle, in r²SCAN, the highest filled level lies over the conduction edge or within 0.3 eV of it, so in a larger cell the band may take its electrons."]}, {"hop": "H moves among the metals", "saddles_on_the_way": 1, "H_moves_Å": [3.01], "film's_change": {"furthest_move": "O by 1.19 Å", "move_over_0.5_Å": "1 O", "bonds_broken": "1 In–O"}, "saddle": {"its_unstable_mode_moves_most": "H", "hydrogen": [{"nearest_O_Å": 2.279, "its_metals": "In at 1.77 Å (5 O)", "Bader_charge_e": -0.41}], "atoms_within_3.5_Å_of_the_moving_H_xyz": "H 0.00 0.00 0.00; In -1.13 0.18 -1.36; O 2.07 0.95 0.01; O 1.39 -1.28 1.40; O -1.58 -1.82 -0.34; In 2.03 -1.27 -0.64; In 1.27 0.99 1.89; In -0.52 -2.13 1.42; O 0.51 0.95 -2.55; O -1.82 2.11 -0.51; O -0.61 1.53 2.53; Sn 2.08 1.98 -1.74", "imaginary_wavenumber_cm⁻¹": 285}, "end": {"hydrogen_is": "H on metal", "hydrogen": [{"nearest_O_Å": 2.282, "its_metals": "In at 1.74 Å (5 O), In at 1.93 Å (6 O)", "Bader_charge_e": -0.39}]}, "end_over_the_start_eV": {"r²SCAN": 0.83, "HSE06": 0.91, "DD-PBE0": 0.9, "HISS": 1.05, "HSE06, relaxed": 0.91}, "barrier_eV": {"r²SCAN": 1.21, "HSE06": 1.26, "DD-PBE0": 1.26, "HISS": 1.43, "HSE06, relaxed": 1.26}, "barrier's_range_across_methods": {"eV": 0.22, "percent_of_their_mean": 17}, "zero-point_change_eV": -0.05, "rates": {"100 °C": {"prefactor_THz": 16.0, "log10_of_the_rate_per_second": {"r²SCAN": -3.1, "HSE06": -3.9, "DD-PBE0": -3.8, "HISS": -6.1, "HSE06, relaxed": -3.8}, "range_in_decades": 3.0, "H's_rate_over_D's": 1.3}, "250 °C": {"prefactor_THz": 14.0, "log10_of_the_rate_per_second": {"r²SCAN": 1.5, "HSE06": 1.0, "DD-PBE0": 1.0, "HISS": -0.6, "HSE06, relaxed": 1.0}, "range_in_decades": 2.2, "H's_rate_over_D's": 1.3}, "400 °C": {"prefactor_THz": 13.0, "log10_of_the_rate_per_second": {"r²SCAN": 4.1, "HSE06": 3.7, "DD-PBE0": 3.7, "HISS": 2.4, "HSE06, relaxed": 3.7}, "range_in_decades": 1.7, "H's_rate_over_D's": 1.3}}}]}], "note_on_the_runs": "A run of rough relaxations has up to four, with the time of all and the steps of the longest.", "run_times": ["rough r²SCAN relaxations of a search, in our DFT code, 10 runs (154 atoms): 186 to 1,691 s each on 4 vCPUs (AMD EPYC, Intel Xeon).", "rough r²SCAN bands, with their saddles and descents, in our DFT code, 37 runs (154 atoms): 151 to 6,571 s each on 4 vCPUs (AMD EPYC, Intel Xeon).", "r²SCAN saddle search and single point, in our DFT code, 6 runs (154 atoms): 206 to 1,200 s each on 8 vCPUs (AMD EPYC, Intel Xeon).", "single points in HSE06, DD-PBE0, HISS, with the search for lower states, in our DFT code, 10 runs (154 atoms): 37 to 56 s each on one H100.", "HSE06 saddle search and single point, in our DFT code, 5 runs (154 atoms): 26 to 57 s each on one H100.", "r²SCAN relaxation and single point, in our DFT code, 5 runs (154 atoms): 183 to 525 s each on 8 vCPUs (AMD EPYC, Intel Xeon).", "HSE06 relaxation and single point, in our DFT code, 5 runs (154 atoms): 20 to 27 s each on one H100.", "the whole cell's rough r²SCAN force constants, by finite differences, in our DFT code, 7 runs (154 atoms): 147 to 226 s each on one H100."]}